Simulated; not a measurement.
{"formula": "SrIrPdGaSn", "space_group": "P4/nmm", "property": "plasma frequency and Fermi velocity", "method": {"name": "r²SCAN", "program": "The DFT code and BoltzTraP2 26.3.1", "known_error": "In our tests on 28 metals, its plasma frequencies missed the measured ones by 13% in the median and were mostly too high, most of all in the magnets Fe and FeSn, at 1.7 and 2.6 times the measured."}, "notes": ["BoltzTraP2 interpolated the bands from 252 irreducible k-points. The sums over the Fermi surface are at 300 K, without spin–orbit coupling. The plasma frequency is Drude's, unscreened. All electrons are taken to have one mean free path λ, which isn't calculated. Correlations that make electrons heavier are left out."], "structure": {"origin_choice": 2, "cell": {"a": 4.55, "c": 10.16}, "sites": [["Sr", "2c", 0.25, 0.25, 0.2354], ["Ir", "2c", 0.25, 0.25, 0.6394], ["Pd", "2a", 0.75, 0.25, 0], ["Ga", "2c", 0.25, 0.25, 0.8822], ["Sn", "2b", 0.75, 0.25, 0.5]], "relaxed_in": "r²SCAN", "starting_structure": "a calculated one from the Open Quantum Materials Database"}, "values": {"plasma_frequency_eV": 4.55, "rms_fermi_velocity_1e5_m_per_s": 5.82, "resistivity_times_mean_free_path_1e-16_ohm_m2": 14.4, "lowest_plasma_frequency_eV": 3.22, "highest_plasma_frequency_eV": 5.09, "resistivity_times_mean_free_path_along_best_axis_1e-16_ohm_m2": 11.5, "resistivity_times_mean_free_path_along_worst_axis_1e-16_ohm_m2": 29.4}, "ground_state": {"method": "r²SCAN", "program": "dft", "energy_above_hull_meV_per_atom": 51, "magnetic_order": "none"}, "notes_on_the_results": {"notes": ["The plasma frequency is 5.09 eV in the ab plane and 3.22 along c, with a root mean square of 4.55. On their own k-mesh, these sums have 0.49 states per eV and atom at the Fermi level.", "The resistivity times λ is 11.5 × 10⁻¹⁶ Ω m² in the ab plane and 29.4 along c, with a harmonic mean of 14.4."]}, "run_times": {"this_property": ["r²SCAN single point with band energies (10 atoms, 216 k-points, bands at 50 k-points): 34 s on 4 vCPUs (Intel Xeon).", "r²SCAN single point with band energies, 4 runs (10 atoms, 216 k-points): from 7 s (bands at 105 k-points) to 17 s (bands at 252 k-points) on 16 vCPUs (AMD EPYC), summing to 54 s.", "BoltzTraP2, band interpolation and Boltzmann transport, 3 runs (10 atoms, 8 bands): from 4 s (50 irreducible k-points) to 6 s (252 irreducible k-points) on 4 vCPUs (AMD EPYC), summing to 15 s.", "Together these used 18 vCPU-minutes."]}}